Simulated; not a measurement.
{"formula": "Ba3(BO3)2", "space_group": "Pnnm", "property": "refractive index and optical absorption", "method": {"name": "r²SCAN by independent particles, moved to HSE06's gap, without excitons, local fields, phonons or spin–orbit coupling", "program": "dft", "known_error": "In our tests on 54 crystals with direct gaps over 1.2 eV, it missed the refractive index measured below the gap by 3% on average, while Abbe numbers were about a quarter too high, and absorption near the edge was often only half the measured."}, "notes": ["The remaining notes are on the crystal's structure and ground state.", "The gap in r²SCAN is typically 20 to 30% too narrow, by our tests."], "caution": "The crystal's structure or ground state is in some doubt; see the notes after the results.", "values": {"refractive_index_at_long_wavelengths": 1.71, "electronic_permittivity": 2.93, "refractive_index_at_589_nm": 1.73, "refractive_index_at_589_nm_by_polarisation": {"along a": 1.74, "along b": 1.72, "along c": 1.74}, "birefringence_at_long_wavelengths": 0.019, "birefringence_at_589_nm": 0.021, "abbe_number": 49, "onset_of_direct_absorption_at_1_per_μm_eV": 5.13, "onset_above_band_gap_eV": 0.4, "onset_of_direct_absorption_at_10_per_μm_eV": 6.16, "direct_absorption_at_589_nm_per_μm": 0, "efficiency_of_an_ideal_solar_cell_0.5_μm_thick_by_direct_absorption_percent": 0.0}, "measured": ["Measured on Ba3(BO3)2 (phase not stated): refractive index 1.768 (at 589 nm, greatest principal value).", "Measured on Ba3(BO3)2 (phase not stated): refractive index 1.756 (at 589 nm, least principal value)."], "structure": {"cell": {"a": 5.157, "b": 7.095, "c": 10.273}, "sites": [["Ba", "2a", 0, 0, 0], ["Ba", "4f", 0, 0.5, 0.1887], ["B", "4g", 0.4762, 0.2661, 0], ["O", "4g", 0.2648, 0.6849, 0], ["O", "8h", 0.1534, 0.7327, 0.3831]], "relaxed_in": "r²SCAN", "starting_structure": "a calculated one from the Materials Project"}, "ground_state": {"method": "r²SCAN", "program": "dft", "energy_above_hull_meV_per_atom": 71, "magnetic_order": "none"}, "notes_on_the_results": {"notes": ["Every transition is moved up by 1.06 eV, which makes the least direct gap 4.73 eV, as in HSE06. That is also its band gap.", "The transition across r²SCAN's least direct gap, at Γ, is forbidden or nearly so: its Kane energy 2|p|²/m is under 0.01 eV. The first transition at that point whose mean Kane energy is 1 eV or more lies 1.13 eV higher.", "Direct absorption that is under 1 per μm, but can still matter in a thick piece, begins at the least direct gap of 4.73 eV.", "Some polarisation reaches 1 per μm at 4.88 eV, and at 5.44 eV all of them do, a spread of 0.56 eV. By axis, it is first reached at 5.44 eV along a, 5.35 eV along b and 4.88 eV along c.", "Up to 12 eV, the mean ε₂, smoothed by 0.1 eV, has peaks of 0.31 at 5.5 eV, 3.1 at 9.1 eV and 3.2 at 10.9 eV.", "The onsets share the error of HSE06's gap. In our tests on crystals other than halides to which it gave 4 to 6 eV, HSE06 missed 14 measured band gaps by 0.4 eV on average, nearly always too narrow, and 28 edges of absorption by as much, either way.", "The remaining notes are on the crystal's structure and ground state.", "The crystal lies 71 meV per atom above another structure of this formula, one from our own calculations in space group C2/c."]}, "run_times": {"this_property": ["HSE06 single point with band energies (22 atoms, 18 k-points, bands at 6 k-points): 40 s on 16 vCPUs (Intel Xeon).", "r²SCAN single point with independent-particle optics (22 atoms, 48 k-points, 24-point k-mesh for the optics, 178 bands, k·p interpolation between the k-points): 2.2 min on 4 vCPUs (Intel Xeon).", "r²SCAN single point with independent-particle optics (22 atoms, 48 k-points, 1 k-point for the optics, 72 empty bands): 45 s on 4 vCPUs (Intel Xeon).", "Together these used 23 vCPU-minutes."]}}